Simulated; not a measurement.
{"series": "Selective deposition: WCl₅ [tungsten pentachloride], after each inhibitor, on two surfaces. The first is bare TiN(100), and the second is amorphous Al₂O₃ with 7.2 OH per nm²", "what_changes": "the inhibitor", "about": "These values are gathered from the members' own records, and the series may have further members that aren't given here. A pair of members is compared in the methods that have both. The methods disagree on it if two put it in opposite orders, each by more than any stated margin, and it's otherwise too close to tell if one is within that margin. Signs are counted likewise. A percentage is null where the mean size is within the margin. Agreement between methods doesn't show that they're right.", "quantities": [{"quantity": "the inhibitor's binding energy on the first clean surface less that on the second, in eV, which is negative where the first binds it more strongly", "methods_and_checks": ["Plane-wave PAW DFT, on periodic slabs. Learned potentials quenched any glass and proposed the poses and paths, and r²SCAN+rVV10 refined the lowest, so it gives the structures, bond lengths and charges. The other functionals' energies are single points on those structures, with hybrids only where the slab has a gap. A lower pose or path may exist, and only a few sorts of first reaction were searched. This method's transition states missed our check against measurements: r²SCAN+rVV10 put 18 of 19, mostly of small molecules on silicon and metals, lower against the gas than experiments do, and was off by 0.38 eV on average (76% of their mean size, or 3.7 decades in a rate at 250 °C), and rev-vdW-DF2 by 0.30 eV (59%). A second check judged r²SCAN+rVV10's mean errors by pass marks that we fixed beforehand. Its measurements are mostly of small molecules, and its desorptions mostly of weakly bound ones, near 200 K. The 55 free-energy barriers to desorption from metals were 22% off, mostly too high, which passes, but is no better than guessing one value for all (rev-vdW-DF2 was 30% off, mostly too low, and misses). Without Au and Ag r²SCAN+rVV10's error is 32%, which would miss. The 31 on bare oxides and graphite were 18% off, which passes (rev-vdW-DF2 was 29% off, and misses). The 20 prefactors of desorption were 1.5 decades off, mostly too high, which only just passes, but is no better than guessing one value for all. The 16 free-energy barriers to a first reaction on metals were 26% off, mostly too low, which misses (rev-vdW-DF2 was 26% off, mostly too low, and misses). The 14 free-energy barriers to a layer's decomposition on metals were 51% off, mostly too high, which misses, and is no better than guessing one value for all (rev-vdW-DF2 was 50% off, and misses). The worst was four times too high, in a perfect layer that left its fragments no free site, and 3 more layers gave no value. The 10 chances that a precursor reacts at a collision were 4.2 decades off, too high in 8, which misses, and is no better than guessing one value for all (rev-vdW-DF2 was 4.0 decades off, too high in 8, and misses). About half of those references are our estimates from the dose that saturates a face, whereas the calculation is for its best site. The 12 chances that H₂ or CH₄ reacts at a collision with a metal were 1.6 decades off, too high in 12, which passes (rev-vdW-DF2 was 1.0 decades off, too high in 10, and passes). The 43 full layers' densities were 27% off, which misses. On metals the outcome was right for 42 of 43 molecules that react on heating, and 18 of 27 that leave whole, which misses. Another 5 of its slowest cases hadn't ended. No rate was checked for a precursor of Mo, Ru or Hf, on a native oxide, or for any precursor on a layer. These are calculated steps on ideal slabs, and no forecast of whether or where a film grows, even where the methods agree. A rule that we built on such steps called 22 of 50 published cases of selective deposition rightly (44%), where always saying “no selectivity” gets 25."], "members": [{"member": "AcOH [acetic acid]", "note": "Its binding on TiN(100) has these doubts. The program warned of the electronic state or energy of the bound molecule (density in vacuum). Its binding on Al₂O₃ has these doubts. One of the face's protons moved to, or well towards, another atom under the bound molecule. The binding includes that, and no barrier to it was searched for.", "r²SCAN+rVV10": 0.29, "rev-vdW-DF2": 0.28, "optB88-vdW": 0.3}, {"member": "Hacac [acetylacetone (enol)]", "r²SCAN+rVV10": -0.75, "rev-vdW-DF2": -0.43, "optB88-vdW": -0.42}, {"member": "SiMe₂(NMe₂)₂ [bis(dimethylamino)dimethylsilane]", "r²SCAN+rVV10": -0.02, "rev-vdW-DF2": 0.09, "optB88-vdW": 0.17}, {"member": "SiMe₃(NMe₂) [(dimethylamino)trimethylsilane]", "r²SCAN+rVV10": -0.03, "rev-vdW-DF2": 0.06, "optB88-vdW": 0.11}, {"member": "aniline", "r²SCAN+rVV10": 0.1, "rev-vdW-DF2": 0.16, "optB88-vdW": 0.21}], "agreement": {"margin": 0.05, "all methods": {"on_each_member's_sign": {"agree": 3, "disagree": 0, "too_close_to_tell": 2}, "on_each_pair's_order": {"agree": 8, "disagree": 0, "too_close_to_tell": 2}}, "rev-vdW-DF2 against r²SCAN+rVV10": {"on_each_member's_sign": {"agree": 3, "disagree": 0, "too_close_to_tell": 2}, "on_each_pair's_order": {"agree": 9, "disagree": 0, "too_close_to_tell": 1}, "mean_difference": 0.114, "mean_absolute_difference_as_percent_of_the_mean_size": 49.6, "mean_absolute_difference_in_changes_between_members_as_percent_of_their_mean_size": 32.1}, "optB88-vdW against r²SCAN+rVV10": {"on_each_member's_sign": {"agree": 3, "disagree": 0, "too_close_to_tell": 2}, "on_each_pair's_order": {"agree": 8, "disagree": 0, "too_close_to_tell": 2}, "mean_difference": 0.156, "mean_absolute_difference_as_percent_of_the_mean_size": 65.5, "mean_absolute_difference_in_changes_between_members_as_percent_of_their_mean_size": 32.6}}}]}